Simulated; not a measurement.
{"formula": "TiCr2", "space_group": "P6_3/mmc", "property": "relaxed structure and ground state", "method": {"name": "r²SCAN+rVV10", "program": "dft", "in_general": "The crystal is relaxed with density functional theory in a plane-wave PAW code, using r²SCAN+rVV10, with spin. That is r²SCAN, a meta-GGA functional, with the nonlocal rVV10 term for dispersion forces. DFT starts from a learned potential's guess (PET-MAD or PET-OMat) where that lies near the starting structure, and from the starting structure too where the guess goes far. A few collinear magnetic orders are tried wherever a moment survives, and the relaxation keeps the starting symmetry unless such an order lowers it. All this is at 0 K, for perfectly ordered crystals, without zero-point energy, spin–orbit coupling or a Hubbard U.", "caveats": ["r²SCAN puts the magnetic metals Cr, Fe and Co too low in energy beside many of their compounds, so one that has been made can seem unstable, most of all where that element is among its competing phases. In our tests, the formation energies of CoSb, Co₂P, Zr₂Co, HfCo₂, FeGe, FeSi and Cr₃Si lay about 0.1 to 0.2 eV per atom above measured ones, but those of Pt's alloys with Cr or Fe (CrPt₃, FePt, FePt₃ and Fe₃Pt) lay about as far below."]}, "notes": ["r²SCAN puts the magnetic metals Cr, Fe and Co too low in energy beside many of their compounds, so one that has been made can seem unstable, most of all where that element is among its competing phases. In our tests, the formation energies of CoSb, Co₂P, Zr₂Co, HfCo₂, FeGe, FeSi and Cr₃Si lay about 0.1 to 0.2 eV per atom above measured ones, but those of Pt's alloys with Cr or Fe (CrPt₃, FePt, FePt₃ and Fe₃Pt) lay about as far below."], "values": {"volume_Å3_per_atom": 13.15, "density_g_per_cm3": 6.39, "formation_energy_eV_per_atom": 0.092, "cohesive_energy_eV_per_atom": 4.04, "band_gap_eV": 0.0, "magnetic_order": "none"}, "structure": {"cell": {"a": 4.845, "c": 7.766}, "sites": [["Ti", "4f", "1/3", "2/3", 0.0604], ["Cr", "2a", 0, 0, 0], ["Cr", "6h", 0.8301, 0.6602, 0.25]], "relaxed_in": "r²SCAN+rVV10", "starting_structure": "a measured one from the Crystallography Open Database", "before_relaxation": {"space_group": "P6_3/mmc", "cell": {"a": 4.932, "c": 8.005}, "sites": [["Ti", "4f", "1/3", "2/3", 0.0625], ["Cr", "2a", 0, 0, 0], ["Cr", "6h", 0.833, 0.666, 0.25]]}}, "measured": ["Measured at an unlisted temperature: a = 4.932 Å and c = 8.005 Å (Dopovidi Akademii Nauk Ukrains'koi RSR, Seriya A: Fiziko-Tekhnichni ta Matematichni Nauki, page 837, 1970; COD 1525361). The relaxed volume is 6.4% smaller. In the measured cell, the relaxed fractional coordinates put every atom within 0.03 Å of its measured place."], "notes_on_the_results": {"notes": ["Relaxed TiCr₂: space group P6_3/mmc, 12 atoms in the primitive cell, 13.15 Å³ per atom, 6.39 g/cm³", "Neighbours: Ti has 12 Cr (3 at 2.77, 6 at 2.83 and 3 at 2.84 Å) and 4 Ti (1 at 2.94 and 3 at 2.95 Å). Cr1 has 6 Cr at 2.41 Å and 6 Ti at 2.84 Å [icosahedron]. Cr2 has 6 Cr (2 at 2.38, 2 at 2.41 and 2 at 2.47 Å) and 6 Ti (2 at 2.77 and 4 at 2.83 Å) [icosahedron].", "Formation energy: 0.092 eV per atom, from ω-Ti (space group P6/mmm, lower in r²SCAN+rVV10 than its usual form) and antiferromagnetic bcc Cr (space group Im-3m).", "Magnetism: no moments. No lower state came from starting with parallel or opposed spins.", "Band gap (r²SCAN+rVV10): none, so it is a metal. The density of states at the Fermi level, averaged over about 0.1 eV, is 0.53 per eV per atom."]}, "run_times": {"this_calculation": ["r²SCAN+rVV10 single point, 10 runs (12 atoms): from 9 s (75 k-points, spin-polarised) to 22 s (320 k-points, spin-polarised, light settings) on 4 vCPUs (AMD EPYC), summing to 2.5 min.", "r²SCAN+rVV10 single point, 15 runs (spin-polarised, light settings): from 8 s (12 atoms, 320 k-points) to 66 s (24 atoms, 160 k-points) on 16 vCPUs, summing to 6.7 min.", "r²SCAN+rVV10 relaxation, 6 runs: from 8 s (12 atoms, 700 k-points, 5 steps) to 2.2 min (24 atoms, 120 k-points, spin-polarised, 8 steps) on 16 vCPUs, summing to 4.0 min.", "r²SCAN+rVV10 single point, 2 runs (12 atoms, spin-polarised, light settings): 80 s (240 k-points) and 96 s (245 k-points) on 4 vCPUs (AMD EPYC).", "r²SCAN+rVV10 single point, 2 runs (spin-polarised, light settings): 41 s (24 atoms, 120 k-points) and 99 s (12 atoms, 245 k-points) on 16 vCPUs (AMD EPYC).", "r²SCAN+rVV10 single point with band energies (12 atoms, 320 k-points, bands at 138 k-points): 9 s on 16 vCPUs (Intel Xeon).", "Together these used 3.9 vCPU-hours."]}}